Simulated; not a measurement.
{"material": "amorphous Si₃N₄", "defect": "V in place of Si", "method": "These results are calculated by density functional theory, in the hybrid HSE06 unless a key names another functional. The film is modelled by 6 periodic cells, with no surface, which were chosen from 32 for a low energy, a wide gap and few dangling bonds. First learned NEP potentials quenched them from the melt at about 20 K/ps and a chosen density, with springs against gas molecules, and the learned PET-MAD-S 1.6 annealed those. r²SCAN then aged each by keeping whichever of over 100 local disturbances lowered it, and r²SCAN+rVV10 relaxed it to zero stress. Plain r²SCAN then relaxed its atoms once more. Each site is a random Si atom of a cell. The film only relaxes about the defect, and isn't melted or annealed with it, so an impurity that was there during growth may be bonded otherwise. Our plane-wave PAW DFT code relaxed each charge at fixed volume and spin, first in r²SCAN (500 eV) from distorted starts and from the neighbouring charges' structures, and then in HSE06 (450 eV) from the best of those, at Γ. Spin–orbit coupling and zero-point motion are left out. Charged cells have Kumagai and Oba's correction, and vertical levels that of Gake et al., both in our own code, with the film's dielectric constants from perturbation theory in r²SCAN, at Γ in one to three of its cells.", "known_error": "In our tests, mostly on vacancies, H and main-group guests in oxides and nitrides, a site's thermodynamic level in HSE06 moved by 0.05 eV in VASP at the same structures (root mean square), by 0.2 in a cell four times as large, and by 0.2 with 60% more starts, which moved a mean of six sites by 0.1. Most hardly moved, and a few by 1 eV or more. Those starts moved HSE06's vertical levels by 0.4 eV, and formation energies in both HSE06 and r²SCAN by 0.2, apart from two sites in Si₃N₄. Where we compared them, HSE06's gaps of such cells lay from about 1.5 eV under measured ones (SiO₂ and AlN) to about 1 over (Nb₂O₅), so whether a level near an edge is in a real film's gap isn't settled.", "check_against_measurements": "We found no measured level of an identified defect in an amorphous nitride. In HSE06, eleven vertical levels in amorphous oxides were 0.9 eV from measured absorption, photoemission and detrapping energies (root mean square), which misses our bar of 0.6, though an absorption also has the attraction that these leave out. The error in a change was 1.2 eV, against 2.1 for predicting none. HSE06's thermodynamic levels in two silicate glasses failed against redox potentials in melts: under 80% of pairs were in order, and changes were worse than predicting none. A melt compensates each charge and these cells don't, and the errors follow the defect's charge, by about 1 eV for each unit.", "definitions": "A level is the Fermi level at which two relaxed charges are equal in energy, whatever barrier lies between them. A vertical level keeps the atoms of its first charge, and has no attraction between electron and hole. Each method's edges are its own highest filled and lowest empty levels of the same cell with nothing added. They can be tail states, and they and the film's own traps can lie on the miscoordinated atoms that a fast quench leaves. U is the level at which a charge gains an electron less that at which it loses one. It is given only at sites where every carrier is on or beside the defect, and the spin on the V changes in both steps with no bond between anions made or broken, so its mean needn't be the difference of the mean levels. A carrier counts as spread if under about half of it lies in a sphere of 15 atoms' volume. So small a cell can't hold a shallow, hydrogen-like state. A state with no unpaired electron is spin-restricted. Each method has its own state of each charge, which is the lowest that it found, except that one with a spread carrier has to be 0.7 eV lower to count, and one with a carrier trapped elsewhere 0.5 eV. Charges that weren't tried can be lower, as the film itself can trap further carriers. A bond is any contact within 0.45 Å of the covalent radii's sum that no third atom bridges at over 80°. Formation energies have the Fermi level at the method's own valence edge, and exchange atoms with bcc V and Si. They leave out what the glass itself gained, where undoing the defect shows a gain. If the V held all the change, its formal valence would be the charge plus 4. An atom's spin or share is that in its Voronoi cell.", "charges_tried": ["+1", "0", "−1", "−2"], "site": "4 of 6", "place_angstrom": [1.56, 9.36, 1.39], "bonds_of_the_Si_that_was_there_in_r2scan": "N at 1.71, N at 1.72, N at 1.75, N at 1.77 Å", "the_host_cells_atoms_by_number_of_bonds_in_r2scan": {"N": {"2": 3, "3": 56, "4": 5}, "Si": {"4": 46, "5": 2}}, "structure_before_relaxing_made_from_the_r2scan_host": {"lattice_angstrom": [[10.895, -0.11, -0.23], [-0.111, 10.593, 0.037], [-0.231, 0.037, 10.568]], "positions_angstrom": {"N1": [8.18, 4.23, 0.93], "N2": [6.52, 0.1, 9.46], "N3": [7.82, 9.2, 4.79], "N4": [3.16, 2.53, 0.58], "N5": [0.16, 4.86, 8.09], "N6": [5.73, 0.32, 6.84], "N7": [5.23, 3.56, 2.25], "N8": [5.9, 0.13, 4.06], "N9": [1.57, 10.33, 7.78], "N10": [7.11, 6.58, 0.59], "N11": [5.29, 4.15, 7.15], "N12": [2.09, 9.65, 10.44], "N13": [7.27, 9.54, 2.02], "N14": [4.32, 7.58, 6.56], "N15": [3.23, 3.65, 5.17], "N16": [2.48, 4.24, 2.72], "N17": [7.47, 2.34, 8.16], "N18": [1.25, 0.19, 2.22], "N19": [9.86, 2.35, 6.88], "N20": [9.54, 6.27, 9.98], "N21": [8.59, 1.46, 0.4], "N22": [4.88, 6.47, 9.06], "N23": [1.02, 7.09, 6.51], "N24": [9.58, 3.28, 4.01], "N25": [4.81, 5.26, 4.49], "N26": [6.9, 1.74, 2.34], "N27": [1.92, 1.7, 6.45], "N28": [6.91, 8.38, 7.76], "N29": [8.71, 10.39, 7.96], "N30": [4.51, 9.2, 8.72], "N31": [4.66, 8.19, 0.63], "N32": [4.71, 6.1, 1.79], "N33": [8.92, 7.16, 2.11], "N34": [7.29, 5.13, 8.63], "N35": [2.18, 9.92, 4.8], "N36": [9.76, 3.53, 9.56], "N37": [10.87, 2.75, 1.55], "N38": [7.17, 5.26, 3.31], "N39": [8.37, 8.78, 10.25], "N40": [5.85, 2.62, 10.38], "N41": [7.79, 4.11, 5.99], "N42": [1.22, 1.8, 4.05], "N43": [1.27, 2.48, 8.97], "N44": [5.33, 8.03, 3.6], "N45": [9.33, 7.93, 6.5], "N46": [3.6, 4.05, 9.38], "N47": [-0.28, 8.82, 8.97], "N48": [2.66, 8.55, 2.48], "N49": [1.31, 4.8, 0.21], "N50": [10.42, 10.21, 5.78], "N51": [2.99, 6.85, 4.39], "N52": [9.47, 0.51, 3.03], "N53": [5.72, 2.46, 4.88], "N54": [2.82, 5.52, 7.28], "N55": [0.02, 5.5, 2.73], "N56": [2.38, 7.81, 8.79], "N57": [3.78, 1.49, 3.0], "N58": [8.13, 1.24, 5.53], "N59": [3.88, 1.31, 8.79], "N60": [9.49, 5.95, 4.81], "N61": [0.95, 4.51, 5.32], "N62": [0.29, 7.95, 4.06], "N63": [0.25, 8.2, 1.18], "N64": [6.75, 6.78, 5.57], "Si65": [7.53, 9.54, 8.91], "Si66": [2.08, 3.61, 10.06], "Si67": [6.29, 0.96, 5.51], "Si68": [5.5, 5.11, 2.94], "Si69": [5.27, 7.87, 7.98], "Si70": [10.62, 7.15, 2.35], "Si71": [8.03, 5.71, 1.96], "Si72": [4.94, 7.01, 5.02], "Si73": [5.34, 6.65, 0.23], "Si74": [1.35, 0.1, 6.06], "Si75": [7.65, 8.09, 6.18], "Si76": [7.79, 5.53, 4.99], "Si77": [4.2, 5.05, 8.19], "Si78": [5.13, 0.16, 8.33], "Si79": [10.46, 7.28, 5.35], "Si80": [6.63, 3.06, 1.33], "Si81": [-0.21, 3.17, 8.38], "Si82": [4.85, 3.74, 5.55], "Si83": [8.1, 0.59, 1.91], "Si84": [1.75, 2.88, 5.28], "Si85": [2.38, 0.58, 3.5], "Si86": [2.02, 8.28, 4.08], "Si87": [7.11, 1.65, 9.69], "Si88": [3.44, 8.7, 9.91], "Si89": [10.62, 5.05, 9.49], "Si90": [6.99, 3.97, 7.55], "Si91": [8.9, 2.9, 5.45], "Si92": [9.89, 9.35, 7.28], "Si93": [9.53, 2.9, 0.5], "Si94": [7.93, 5.56, 10.0], "Si95": [7.91, 8.21, 1.15], "Si96": [9.12, -0.08, 4.68], "Si97": [0.98, 4.37, 1.87], "Si98": [1.35, 9.15, 8.96], "Si99": [4.19, 7.75, 2.26], "Si100": [2.68, 7.22, 7.19], "Si101": [3.54, 2.98, 2.14], "Si102": [11.0, 1.32, 2.58], "Si103": [2.93, 5.1, 4.26], "Si104": [5.48, 1.63, 3.37], "Si105": [6.51, 9.3, 3.63], "Si106": [1.18, 5.39, 6.84], "Si107": [2.27, 1.35, 8.1], "Si108": [10.42, 4.69, 4.07], "Si109": [8.53, 1.32, 7.27], "Si110": [9.9, 7.98, 10.1], "Si111": [4.21, 2.55, 9.93], "V112": [1.56, 9.36, 1.39]}}, "gap_in_hse06_ev": 4.14, "gap_in_r2scan_ev": 3.26, "levels": [{"charges": "+1/0", "above_valence_edge_in_hse06_ev": 1.86, "below_conduction_edge_in_hse06_ev": 2.28, "above_valence_edge_in_r2scan_ev": 1.62}, {"charges": "0/−1", "above_valence_edge_in_hse06_ev": 2.43, "below_conduction_edge_in_hse06_ev": 1.71, "above_valence_edge_in_r2scan_ev": 2.06}, {"charges": "−1/−2", "above_valence_edge_in_hse06_ev": 2.9, "below_conduction_edge_in_hse06_ev": 1.23, "above_valence_edge_in_r2scan_ev": 2.05, "notes_on_hse06": ["Here a carrier lies mainly on the film's atoms beyond the defect's first neighbours at charge −2, in a trap that the film has anyway or that the defect made."]}], "vertical_levels": [{"from_charge": "+1", "to_charge": "0", "above_valence_edge_in_hse06_ev": 2.69, "below_conduction_edge_in_hse06_ev": 1.45}, {"from_charge": "0", "to_charge": "+1", "above_valence_edge_in_hse06_ev": 0.99, "below_conduction_edge_in_hse06_ev": 3.15}, {"from_charge": "0", "to_charge": "−1", "above_valence_edge_in_hse06_ev": 4.12, "below_conduction_edge_in_hse06_ev": 0.02}, {"from_charge": "−1", "to_charge": "0", "above_valence_edge_in_hse06_ev": 1.53, "below_conduction_edge_in_hse06_ev": 2.61}], "u_by_charge_in_hse06_ev": {"0": 0.57}, "states_in_hse06": [{"charge": "+1", "unpaired_electrons": 0, "lowest_of_the_charges_tried_at_fermi_levels": "below 1.86 eV", "formation_energy_in_r2scan_ev": -0.04, "correction_included_in_hse06_ev": 0.22, "bonds_of_the_added_V": "N at 1.64, N at 1.79, N at 1.80, N at 1.89 Å", "unpaired_electrons_tried_in_either_method": [0], "starts": {"HSE06": 1, "r²SCAN": 7}, "largest_force_ev_per_angstrom": 0.03, "relaxed_positions_of_atoms_that_moved_over_0.15_angstrom": {"N12": [2.19, 9.71, 10.33], "N18": [1.38, 0.11, 2.11], "N37": [10.78, 2.87, 1.63], "N52": [9.4, 0.62, 3.12], "Si102": [10.49, 2.01, 3.11]}}, {"charge": "0", "unpaired_electrons": 1, "carriers": "on or beside the defect", "lowest_of_the_charges_tried_at_fermi_levels": "above 1.86 eV and below 2.43 eV", "formation_energy_in_r2scan_ev": 1.58, "bonds_of_the_added_V": "N at 1.68, N at 1.87, N at 1.91, N at 1.94 Å", "atoms_with_most_spin": [{"atom": "V112", "spin": 0.96}], "unpaired_electrons_tried_in_either_method": [1], "starts": {"HSE06": 1, "r²SCAN": 11}, "largest_force_ev_per_angstrom": 0.03, "relaxed_positions_of_atoms_that_moved_over_0.15_angstrom": {"N12": [2.21, 9.75, 10.28], "N37": [10.78, 2.87, 1.63], "N52": [9.39, 0.62, 3.13], "Si85": [2.25, 0.67, 3.45], "Si102": [10.52, 1.98, 3.1]}}, {"charge": "−1", "unpaired_electrons": 2, "carriers": "on or beside the defect", "lowest_of_the_charges_tried_at_fermi_levels": "above 2.43 eV and below 2.90 eV", "formation_energy_in_r2scan_ev": 3.64, "correction_included_in_hse06_ev": 0.14, "bonds_of_the_added_V": "N at 1.86, N at 1.89, N at 1.95, N at 1.98 Å", "atoms_with_most_spin": [{"atom": "V112", "spin": 1.81}], "other_minima": [{"uncorrected_energy_over_this_in_hse06_ev": 0.26, "unpaired_electrons": 0, "carriers": "some trapped elsewhere in the film"}], "unpaired_electrons_tried_in_either_method": [0, 2], "starts": {"HSE06": 2, "r²SCAN": 24}, "largest_force_ev_per_angstrom": 0.012, "relaxed_positions_of_atoms_that_moved_over_0.15_angstrom": {"N12": [2.21, 9.79, 10.25], "N18": [1.15, 0.41, 2.26], "N63": [0.21, 8.05, 1.15], "Si102": [10.93, 1.45, 2.69], "V112": [1.49, 9.5, 1.3]}}, {"charge": "−2", "unpaired_electrons": 1, "carriers": "some trapped elsewhere in the film", "lowest_of_the_charges_tried_at_fermi_levels": "above 2.90 eV", "formation_energy_in_r2scan_ev": 5.69, "correction_included_in_hse06_ev": 0.77, "bonds_of_the_added_V": "N at 1.68, N at 1.88, N at 1.91, N at 1.92 Å", "atoms_with_most_spin": [{"atom": "V112", "spin": 0.96}], "trapped_pairs": [{"what": "a pair of electrons", "mainly_on": [{"atom": "Si80", "share": 0.28, "from_the_added_atom_angstrom": 6.5, "bonds": "N at 1.73, N at 1.74, N at 1.79 Å"}, {"atom": "N1", "share": 0.12, "from_the_added_atom_angstrom": 6.0, "bonds": "Si at 1.71, Si at 1.74, Si at 1.78 Å"}]}], "other_minima": [{"uncorrected_energy_over_this_in_hse06_ev": 0.25, "unpaired_electrons": 1}, {"uncorrected_energy_over_this_in_hse06_ev": 0.26, "unpaired_electrons": 3}], "unpaired_electrons_tried_in_either_method": [1, 3], "starts": {"HSE06": 4, "r²SCAN": 19}, "largest_force_ev_per_angstrom": 0.032, "relaxed_positions_of_atoms_that_moved_over_0.15_angstrom": {"N1": [8.69, 4.54, 0.79], "N7": [4.95, 3.37, 2.5], "N12": [2.23, 9.73, 10.29], "N20": [9.57, 6.36, 9.68], "N26": [6.75, 1.79, 2.32], "N37": [10.79, 2.85, 1.62], "N42": [1.07, 1.84, 4.13], "N52": [9.33, 0.67, 3.13], "N57": [3.59, 1.42, 3.08], "N61": [0.85, 4.42, 5.45], "N63": [0.18, 8.03, 1.14], "Si68": [5.63, 4.95, 2.8], "Si80": [6.35, 3.22, 1.4], "Si83": [8.0, 0.7, 1.93], "Si85": [2.15, 0.58, 3.46], "Si101": [3.34, 2.88, 2.2], "Si102": [10.48, 2.0, 3.09], "Si103": [3.07, 5.14, 4.13], "Si104": [5.32, 1.69, 3.37]}}]}